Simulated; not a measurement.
{"formula": "Tl3Co2Br8", "space_group": "P-1", "property": "Bader charges", "method": {"name": "r²SCAN+U+rVV10 (U = 2.3 eV on Co), with Bader's analysis of the density", "program": "our DFT code", "known_error": "In our tests on over 100 crystals, our DFT code's and VASP's mean charges of an element differed by 0.01 e in the median, and by about 0.3 e at most, in perchlorates, where our DFT code's match a calculation with all the electrons."}, "notes": ["A Bader charge is not an oxidation state: in a salt it's usually smaller, and in an alloy it also counts how the atoms share the space.", "Our own script averages the atoms' charges, and gives any maximum of the density on a bond between two like atoms of a non-metal or metalloid to those atoms.", "Electrons between the atoms, as in an electride, count as an atom's unless the density has a maximum there.", "The values leave out spin–orbit coupling.", "The remaining notes are on the crystal's structure and ground state.", "r²SCAN+U+rVV10 can choose the wrong magnetic order, or give one to a crystal that really has none.", "With a U, an order of the d orbitals can distort a crystal far more than it really does."], "caution": "The crystal's structure or ground state is in some doubt; see the notes after the results.", "values": {"mean_charges_e": {"Tl": 0.76, "Co": 1.08, "Br": -0.56}, "mean_basin_volumes_Å3": {"Tl": 31.4, "Co": 13.6, "Br": 37.0}}, "structure": {"cell": {"a": 7.473, "b": 7.529, "c": 9.395, "alpha": 88.3, "beta": 67.79, "gamma": 60.59}, "sites": [["Tl", "1a", 0, 0, 0], ["Tl", "2i", 0.3375, 0.8807, 0.3906], ["Co", "2i", 0.2049, 0.3948, 0.2135], ["Br", "2i", 0.0024, 0.7609, 0.3009], ["Br", "2i", 0.04, 0.7406, 0.6969], ["Br", "2i", 0.3418, 0.3686, 0.936], ["Br", "2i", 0.49, 0.2137, 0.309]], "relaxed_in": "r²SCAN+U+rVV10 (U = 2.3 eV on Co)", "starting_structure": "a calculated one from the Alexandria database"}, "ground_state": {"method": "r²SCAN+U+rVV10", "program": "our DFT code", "energy_above_hull_meV_per_atom": 98, "magnetic_order": "ferromagnetic", "kind_of_order_is_decided_in_this_method": false}, "notes_on_the_results": {"notes": ["The remaining notes are on the crystal's structure and ground state.", "The crystal's relaxation began in space group C2/m with 13 atoms in the primitive cell, and didn't keep that symmetry.", "The magnetic order is undecided, since the lowest states are too close to rank with confidence.", "The ground state's Fermi level lies about 0.3 eV below a gap of about 2.4 eV, with 1 hole between them for every 13 atoms.", "The crystal comes out as a metal with its U, which suits insulators: a U favours moments, and an order of charges or orbitals that would open a gap can be missed."]}, "run_times": {"this_property": ["Our DFT code, r²SCAN+U+rVV10 single point with Bader charges (26 atoms, 120 k-points, spin-polarised): 7.9 min on 16 vCPUs (Intel Xeon)."]}}